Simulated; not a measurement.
{"formula": "SnTa2O6", "space_group": "C2/c", "property": "point defect", "of": {"defect": "interstitial Ta"}, "method": {"name": "DD-RSH-CAM supercell at one k-point, with the atoms held where r²SCAN left them after a search in PBEsol, and corrected for its size", "program": "VASP 6.6.1, with our DFT code for the band gap and the permittivities, and pydefect 0.10.1 for the correction", "known_error": "This sort of defect wasn't checked systematically, but donors' levels deeper than 0.1 eV were 0.4 eV from measured ones on average, and anion vacancies' 0.2 eV."}, "notes": ["Charges from +5 to −1 were calculated, in a supercell of 72 atoms whose images lie 10.4 Å apart. There, at one mean-value k-point, away from Γ, VASP relaxed 20 defect structures with PBEsol, and then, with r²SCAN, the best at each charge that the defect held. A relaxation stops, often at its first step in the second functional, once it is predicted to gain under 4 meV more in the first or 8 meV in the second, and that gain is counted. One that runs out of steps may have up to 50 meV left. The size correction (after Kumagai and Oba) uses a static permittivity of 21 to 123 by axis.", "Only its likeliest places were calculated, so a lower one may have been missed.", "The remaining notes are on the crystal's structure and ground state.", "The gap in r²SCAN is typically 20 to 30% too narrow, by our tests."], "caution": "Some of these results are doubtful; see the notes after them.", "structure": {"cell": {"a": 17.264, "b": 4.87, "c": 5.556, "beta": 91.38}, "sites": [["Sn", "4e", 0, 0.2289, 0.25], ["Ta", "8f", 0.1699, 0.2434, 0.6635], ["O", "8f", 0.073, 0.08, 0.5945], ["O", "8f", 0.1442, 0.4594, 0.928], ["O", "8f", 0.2188, 0.062, 0.3515]], "relaxed_in": "r²SCAN", "starting_structure": "a calculated one from the Materials Project"}, "values": {"stable_charges": null, "transition_levels": null}, "ground_state": {"method": "r²SCAN", "program": "our DFT code", "energy_above_hull_meV_per_atom": 0, "magnetic_order": "none"}, "notes_on_the_results": {"notes": ["VASP then ran DD-RSH-CAM on seven of the defect's structures and on the perfect cell, with the atoms held. Those are the states that were stable in r²SCAN or might become so, and the hybrid hasn't tested any other charge. The valence-band top is the perfect cell's highest level, moved by r²SCAN's step from its k-point to the true top, and the gap of 3.5 eV is DD-RSH-CAM's by our DFT code. These values leave out spin–orbit coupling, which narrows the ground state's gap by 0.05 eV. DD-RSH-CAM's share of exact exchange falls from 100% at short range to 18% at long range, which is the inverse of the crystal's electronic permittivity, and is half way between at 0.4 Å. Where a band edge is made of d levels whose shell isn't full, DD-RSH-CAM's gap can be far too wide: by 1 to 3 eV in the monoxides from MnO to NiO (Liu et al., 2020, J. Phys.: Condens. Matter 32, 015502). In our tests it is 0.7 eV too wide in TiO₂, whose shell is empty, and in LiCoO₂, whose cobalt has no moment, it is 6.5 eV where HSE06 gives 4.2.", "Its levels in DD-RSH-CAM aren't settled, since at a charge of −1 a carrier has a wide orbital, which in so small a cell gains up to 0.3 eV too much by exchange with itself.", "Counting from the valence-band top, the study from r²SCAN's energies, in HSE06's gap of 3.0 eV, has (+5/+4) at 1.79 eV; (+4/+3) at 1.96 eV; (+3/0) at 2.40 eV. That puts (+5/+4) 1.25 eV, (+4/+3) 1.08 eV and (+3/0) 0.64 eV below HSE06's conduction-band bottom.", "These further numbers aren't settled. By DD-RSH-CAM's own states, at +5, +4, +3, +2, +1, 0 and −1, (+5/+4) lies 1.50 eV below the conduction-band bottom, (+4/+3) lies 1.36 eV below the conduction-band bottom, (+3/+1) lies 0.94 eV below the conduction-band bottom, (+1/0) lies 0.82 eV below the conduction-band bottom and (0/−1) lies 0.22 eV below the conduction-band bottom. The energy of so spread an electron depends on the cell. At its one k-point, the perfect crystal's lowest empty level lies 0.00 eV above the conduction-band bottom, and the electron gains up to 0.33 eV by exchange with itself.", "The remaining notes are on the crystal's structure and ground state.", "The crystal's relaxation began in space group Cc with 18 atoms in the primitive cell, and ended within 0.03 Å of the higher symmetry of space group C2/c."]}, "run_times": {"this_property": ["Our DFT code, r²SCAN DFPT permittivity and Born charges with their ground state (18 atoms, 72 k-points, further k-points of its own for the field's response): 17 s on 16 vCPUs (AMD EPYC).", "Our DFT code, RPA@r²SCAN dielectric matrix at one q-point with its ground state (18 atoms, 6 k-points, 974 empty bands, 150 eV screening cutoff): 24 s on 16 vCPUs (AMD EPYC).", "Our DFT code, DD-RSH-CAM single point (18 atoms, 36 k-points): 48 s on 16 vCPUs (AMD EPYC).", "Our DFT code, DD-RSH-CAM's screened stand-in single point with band energies (18 atoms, 36 k-points, bands at 3 k-points): 75 s on 16 vCPUs (AMD EPYC).", "Our DFT code, r²SCAN single point (18 atoms, 36 k-points): 8 s on 4 vCPUs (AMD EPYC).", "Our DFT code, HSE06 single point with band energies (18 atoms, 36 k-points, bands at 3 k-points): 67 s on 16 vCPUs (AMD EPYC).", "Our DFT code, r²SCAN single point with band energies (18 atoms, 100 k-points, bands at 4 k-points): 13 s on 4 vCPUs (AMD EPYC).", "Our DFT code, r²SCAN DFPT Γ-point phonons, permittivity and Born charges with their ground state (18 atoms, 72 k-points, further k-points of its own for the field's response): 49 s on 16 vCPUs (AMD EPYC).", "pydefect, finite-size charge corrections, 29 runs: 2 to 3 s each on 4 vCPUs (AMD EPYC), summing to 80 s.", "Its runs, timed or not, include those on the perfect crystal, and the semilocal search for the defect's structures."]}}